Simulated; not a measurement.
{"formula": "Cu3Sn", "space_group": "Cmcm", "property": "relaxed structure and ground state", "method": {"name": "PBE+D3", "program": "dft", "in_general": "The crystal is relaxed with density functional theory in a plane-wave PAW code, using PBE+D3, with spin. That is PBE, a GGA functional, with the D3(BJ) correction for dispersion forces. DFT starts from a learned potential's guess (PET-MAD or PET-OMat) where that lies near the starting structure, and from the starting structure too where the guess goes far. A few collinear magnetic orders are tried wherever a moment survives, and the relaxation keeps the starting symmetry unless such an order lowers it. All this is at 0 K, for perfectly ordered crystals, without zero-point energy, spin–orbit coupling or a Hubbard U."}, "values": {"volume_Å3_per_atom": 13.83, "density_g_per_cm3": 9.28, "formation_energy_eV_per_atom": -0.002, "band_gap_eV": 0.0, "magnetic_order": "none"}, "structure": {"cell": {"a": 5.447, "b": 47.596, "c": 4.268}, "sites": [["Cu", "4c", 0, 0.0305, 0.25], ["Cu", "4c", 0, 0.1297, 0.25], ["Cu", "4c", 0, 0.23, 0.25], ["Cu", "4c", 0, 0.3302, 0.25], ["Cu", "4c", 0, 0.4308, 0.25], ["Cu", "8g", 0.2387, 0.9843, 0.25], ["Cu", "8g", 0.2453, 0.5842, 0.25], ["Cu", "8g", 0.2473, 0.6844, 0.25], ["Cu", "8g", 0.2477, 0.7844, 0.25], ["Cu", "8g", 0.2494, 0.8844, 0.25], ["Sn", "4c", 0, 0.534, 0.25], ["Sn", "4c", 0, 0.6344, 0.25], ["Sn", "4c", 0, 0.7344, 0.25], ["Sn", "4c", 0, 0.8344, 0.25], ["Sn", "4c", 0, 0.9337, 0.25]], "relaxed_in": "PBE+D3", "starting_structure": "a measured one from the Crystallography Open Database", "before_relaxation": {"space_group": "Cmcm", "cell": {"a": 5.52, "b": 47.79, "c": 4.333}, "sites": [["Cu", "4c", 0, 0.0309, 0.25], ["Cu", "4c", 0, 0.1304, 0.25], ["Cu", "4c", 0, 0.2308, 0.25], ["Cu", "4c", 0, 0.3308, 0.25], ["Cu", "4c", 0, 0.4314, 0.25], ["Cu", "8g", 0.2385, 0.984, 0.25], ["Cu", "8g", 0.2466, 0.5841, 0.25], ["Cu", "8g", 0.2474, 0.6843, 0.25], ["Cu", "8g", 0.248, 0.784, 0.25], ["Cu", "8g", 0.2489, 0.8838, 0.25], ["Sn", "4c", 0, 0.5338, 0.25], ["Sn", "4c", 0, 0.6338, 0.25], ["Sn", "4c", 0, 0.7339, 0.25], ["Sn", "4c", 0, 0.8337, 0.25], ["Sn", "4c", 0, 0.9332, 0.25]]}}, "measured": ["Measured at 293 K: a = 5.520 Å, b = 47.790 Å and c = 4.333 Å (Müller and Lidin, Acta Crystallographica B, 2014; COD 2310774). The relaxed volume is 3.2% smaller. In the measured cell, the relaxed fractional coordinates put every atom within 0.04 Å of its measured place."], "notes_on_the_results": {"notes": ["Relaxed Cu₃Sn: space group Cmcm, 40 atoms in the primitive cell, 13.83 Å³ per atom, 9.28 g/cm³", "Neighbours: Cu1, Cu2 and Cu3 have 8 Cu (6 at 2.56 to 2.62 and 2 at 2.91 to 2.94 Å) and 4 Sn at 2.73 Å [anticuboctahedron]. Cu4, Cu5, Cu6, Cu7, Cu8, Cu9 and Cu10 have 8 Cu at 2.56 to 2.94 Å and 4 Sn at 2.68 to 2.76 Å [anticuboctahedron]. Sn1, Sn2, Sn3, Sn4 and Sn5 have 12 Cu at 2.68 to 2.76 Å [anticuboctahedron]. The shortest Sn–Sn distance is 3.76 Å.", "Formation energy: −0.002 eV per atom, from fcc Cu (space group Fm-3m) and white Sn (space group I4_1/amd; PBE+D3 puts this form 49 meV per atom lower than grey Sn).", "Magnetism: no moments. No lower state came from starting with parallel spins.", "Band gap (PBE+D3): none, so it is a metal. The density of states at the Fermi level, averaged over about 0.1 eV, is 0.27 per eV per atom."]}, "run_times": {"this_calculation": ["The learned potential PET-MAD, first guess at the structure, which DFT may not use (40 atoms): 15 s on 4 vCPUs (Intel Xeon).", "PBE+D3 single point, 2 runs (40 atoms): 44 s (56 k-points, light settings) and 87 s (30 k-points, spin-polarised) on 4 vCPUs (AMD EPYC).", "PBE+D3 single point, 3 runs (40 atoms): from 19 s (56 k-points, spin-polarised, light settings) to 60 s (196 k-points) on 16 vCPUs, summing to 2.0 min.", "PBE+D3 relaxation, 2 runs (40 atoms): 53 s (70 k-points, 5 steps) and 79 s (196 k-points, 4 steps) on 16 vCPUs (Intel Xeon).", "PBE+D3 single point with band energies (40 atoms, 84 k-points, bands at 95 k-points): 62 s on 16 vCPUs (AMD EPYC).", "s-dftd3, D3 dispersion energies at several volumes (40 atoms): 1 s on 4 vCPUs (AMD EPYC).", "Together these used 94 vCPU-minutes."]}}